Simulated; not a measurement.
{"formula": "HfV2Fe9", "space_group": "R-3m", "property": "Bader charges", "method": {"name": "r²SCAN, with Bader's analysis of the density", "program": "our DFT code", "known_error": "In our tests on over 100 crystals, our DFT code's and VASP's mean charges of an element differed by 0.01 e in the median, and by about 0.3 e at most, in perchlorates, where our DFT code's match a calculation with all the electrons."}, "notes": ["Sites are numbered by element in the order of the structure's list, and are given only where an element's atoms differ by 0.05 e or more.", "A Bader charge is not an oxidation state: in a salt it's usually smaller, and in an alloy it also counts how the atoms share the space.", "Our own script averages the atoms' charges, and gives any maximum of the density on a bond between two like atoms of a non-metal or metalloid to those atoms.", "Electrons between the atoms, as in an electride, count as an atom's unless the density has a maximum there.", "The values leave out spin–orbit coupling.", "The remaining notes are on the crystal's structure and ground state.", "r²SCAN puts the magnetic metals Cr, Fe and Co too low in energy beside many of their compounds, so one that has been made can seem unstable, most of all where that element is among its competing phases.", "r²SCAN can give a metal moments that are too large, or that the real one lacks, and can choose the wrong order."], "values": {"mean_charges_e": {"Hf": 1.62, "V": 0.88, "Fe": -0.38}, "charges_of_unlike_sites_e": {"Fe1": -0.43, "Fe2": -0.4, "Fe3": -0.36}, "mean_basin_volumes_Å3": {"Hf": 14.2, "V": 12.1, "Fe": 13.3}}, "structure": {"cell": {"a": 4.844, "c": 23.366}, "sites": [["Hf", "3a", 0, 0, 0], ["V", "6c", 0, 0, 0.143], ["Fe", "3b", 0, 0, 0.5], ["Fe", "6c", 0, 0, 0.3329], ["Fe", "18h", 0.1659, 0.8341, 0.2475]], "relaxed_in": "r²SCAN", "starting_structure": "a calculated one from the Alexandria database"}, "ground_state": {"method": "r²SCAN", "program": "our DFT code", "energy_above_hull_meV_per_atom": 119, "magnetic_order": "ferrimagnetic"}, "run_times": {"this_property": ["Our DFT code, r²SCAN single point with Bader charges (12 atoms, 675 k-points, spin-polarised): 62 s on 16 vCPUs (Intel Xeon)."]}}